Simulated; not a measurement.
{"formula": "GdCoIn5", "space_group": "P4/mmm", "property": "Bader charges", "method": {"name": "r²SCAN, with Bader's analysis of the density", "program": "our DFT code", "known_error": "In our tests on over 100 crystals, our DFT code's and VASP's mean charges of an element differed by 0.01 e in the median, and by about 0.3 e at most, in perchlorates, where our DFT code's match a calculation with all the electrons."}, "notes": ["Sites are numbered by element in the order of the structure's list, and are given only where an element's atoms differ by 0.05 e or more.", "A Bader charge is not an oxidation state: in a salt it's usually smaller, and in an alloy it also counts how the atoms share the space.", "Our own script averages the atoms' charges, and gives any maximum of the density on a bond between two like atoms of a non-metal or metalloid to those atoms.", "Electrons between the atoms, as in an electride, count as an atom's unless the density has a maximum there.", "The remaining notes are on the crystal's structure and ground state.", "r²SCAN puts the magnetic metals Cr, Fe and Co too low in energy beside many of their compounds, so one that has been made can seem unstable, most of all where that element is among its competing phases.", "r²SCAN can choose the wrong magnetic order in a metal."], "structure": {"cell": {"a": 4.556, "c": 7.48}, "sites": [["Gd", "1a", 0, 0, 0], ["Co", "1b", 0, 0, 0.5], ["In", "1c", 0.5, 0.5, 0], ["In", "4i", 0, 0.5, 0.3084]], "relaxed_in": "r²SCAN", "starting_structure": "a calculated one from the Open Quantum Materials Database"}, "values": {"mean_charges_e": {"Gd": 1.3, "Co": -0.48, "In": -0.16}, "charges_of_unlike_sites_e": {"In1": -0.5, "In2": -0.08}, "mean_basin_volumes_Å3": {"Gd": 18.9, "Co": 15.8, "In": 24.1}}, "ground_state": {"method": "r²SCAN", "program": "our DFT code", "energy_above_hull_meV_per_atom": 2, "magnetic_order": "antiferromagnetic"}, "run_times": {"this_property": ["Our DFT code, r²SCAN single point with Bader charges (14 atoms, 288 k-points, spin-polarised): 49 s on 16 vCPUs (AMD EPYC)."]}}